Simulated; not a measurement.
{"formula": "RbPbLaCl6", "space_group": "P-31c", "property": "orbital make-up of the electronic states", "method": {"name": "r²SCAN+rVV10, with Löwdin's projections of the states", "program": "our DFT code", "known_error": "In our tests on 61 crystals, our DFT code and VASP agreed within 0.05 eV on a centre and 1 point on a share nine times in ten, but another choice of orbitals often changes a share by 10 to 60% of itself, and typically moves a centre by 0.1 eV, or by 0.3 for an early metal's d and 0.7 for a metal's p."}, "notes": ["Our DFT code projects the states on free atoms' orbitals, made orthogonal by Löwdin's method, and our own script averages over energy, so counts and shares are approximate.", "A shell's centre is the mean energy of the middle 80% of its filled states, over all its element's atoms, and its marks are the means around their 10% and 90% points. Its count includes its share of the bonds, so a formally empty shell has one too.", "Energies are from the valence-band top, and states are counted down to −12 eV, or −17 for Rb 4p, Pb 6s, Pb 6p, La 5d and Cl 3p. A shell may have gaps between its marks, so its centre is a mean and needn't be a level. Weight in a distant band can pull a mark far out, and the centre too.", "The shares of the highest filled and the lowest empty state are means over any states that are degenerate with them. Those within 0.3 eV can differ, since a flatter band nearby can outweigh that state.", "The rest of the states lies in shells that aren't named, such as most elements' outer s, or in no orbital, as between the atoms. Most metals' empty p shells aren't projected on, so their neighbours' counts and shares take in part of that weight.", "The d shell of La is wide enough to take in part of the neighbours' states, so its weight in the filled states can be too high.", "The f shell of La is empty in the free atom, so its count is mixed in from other states, and its weight in the filled states depends much on the projection.", "r²SCAN puts the empty f levels of La too low, so their share of the lowest empty states can be too high.", "These states are calculated without spin–orbit coupling, which would split Pb 6p and Rb 4p.", "The remaining notes are on the crystal's structure and ground state.", "Without spin–orbit coupling, the gap in r²SCAN+rVV10 of a halide of Tl or Pb is typically about 10% too narrow.", "With spin–orbit coupling a gap in r²SCAN+rVV10 is usually too narrow, so it needn't be nearer the real one than the gap without."], "values": {"filled_shells": {"Rb 4p": {"electrons_per_atom": 6.0, "centre_eV": -8.59, "lower_mark_eV": -8.6, "upper_mark_eV": -8.6}, "Pb 6s": {"electrons_per_atom": 2.0, "centre_eV": -5.4, "lower_mark_eV": -7.0, "upper_mark_eV": 0.0}, "Pb 6p": {"electrons_per_atom": 1.2, "centre_eV": null, "lower_mark_eV": null, "upper_mark_eV": -1.8}, "La 5d": {"electrons_per_atom": 1.5, "centre_eV": null, "lower_mark_eV": null, "upper_mark_eV": -1.1}, "La 4f": {"electrons_per_atom": 0.2, "centre_eV": -1.08, "lower_mark_eV": -1.7, "upper_mark_eV": -0.4}, "Cl 3p": {"electrons_per_atom": 5.5, "centre_eV": -1.4, "lower_mark_eV": -2.3, "upper_mark_eV": -0.7}}, "shares_within_0.3_eV_of_the_valence_band_top_percent": {"Cl 3p": 74, "Pb 6s": 21, "La 5d": 3, "La 4f": 1, "the rest": 1}, "shares_within_0.3_eV_of_the_conduction_band_bottom_percent": {"La 4f": 96, "Cl 3p": 2, "Pb 6p": 1, "the rest": 1}, "shares_of_the_highest_filled_state_percent": {"Cl 3p": 74, "Pb 6s": 21, "La 5d": 3, "La 4f": 1, "the rest": 1}, "shares_of_the_lowest_empty_state_percent": {"La 4f": 94, "Pb 6p": 4, "Cl 3p": 1, "the rest": 1}}, "structure": {"cell": {"a": 7.501, "c": 13.012}, "sites": [["Rb", "2b", 0, 0, 0], ["Pb", "2c", "1/3", "2/3", 0.25], ["La", "2d", "2/3", "1/3", 0.25], ["Cl", "12i", 0.0092, 0.3741, 0.6303]], "relaxed_in": "r²SCAN+rVV10", "starting_structure": "a calculated one from the Alexandria database"}, "ground_state": {"method": "r²SCAN+rVV10", "program": "our DFT code", "energy_above_hull_meV_per_atom": 94, "magnetic_order": "none"}, "notes_on_the_results": {"notes": ["Part of Pb 6p lies far down, among the s bands, which pull its lower mark down to −13.7 eV, and can pull its centre too, which comes out at −3.91 eV, so neither is given as a value.", "Part of La 5d lies far down, among the s bands, which pull its lower mark down to −13.6 eV, and can pull its centre too, which comes out at −3.49 eV, so neither is given as a value.", "The highest energy at which Rb 4p holds most of the states is −8.56 eV, and the next band begins 2.15 eV above that."]}, "run_times": {"this_property": ["Our DFT code, r²SCAN+rVV10 single point with density of states (18 atoms, 48 k-points, 405-point k-mesh for the density of states): 41 s on 16 vCPUs (Intel Xeon)."]}}